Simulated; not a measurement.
{"molecule": "VF4", "what": "The cross section and rate for the ionisation of vanadium tetrafluoride by electrons, with its polarisability, in the gas", "formula": "F4V", "about": "Each species is calculated as one molecule in vacuum, in its lowest form found. Molecules are chosen to fill series, and some have never been made.", "series": ["The ions of MF4, in the gas", "The ions of VX4, in the gas", "The ions of VFₙ, in the gas"], "method": {"structure": "The lowest form found of the neutral, a doublet, from starts that the learned potential OrbMol-v2 proposed. It was relaxed in ωB97X-D3(BJ), in PySCF.", "cross_section": "The binary-encounter-Bethe (BEB) model of Kim and Rudd (Phys. Rev. A 50, 3954), a formula with no fitted constant, on the binding and kinetic energies of Hartree–Fock orbitals from PySCF 2.15.1. Those are in def2-TZVP. The level with the largest share (81%) of the orbital that ωB97X-D3(BJ)'s ion lacks is moved to ωB97M-V's vertical ionisation energy, as is any that lies above that, and the others keep Hartree–Fock's energies, which are often too deep. The rates depend strongly on those levels, so they're rougher than the peak. It's the total over all the ions that a collision gives, but leaves out excitation followed by autoionisation. Orbitals of like energies are listed together. Atoms beyond Ne have that basis uncontracted, and SBKJC core potentials, after Huo and Kim (Chem. Phys. Lett. 319, 576). Ionisation from those cores is left out.", "on_G₀W₀'s_levels": "The same sum, on ωB97X-D3(BJ)'s orbitals in that basis, with their binding energies from PySCF's G₀W₀ (density-fitted, by analytic continuation), and with no level moved. Each estimates a band of the photoelectron spectrum, without spin–orbit coupling, though beyond about 20 eV a real band often breaks up into satellites. Levels that DFT puts deeper than 40 eV only keep DFT's energies, and are marked so. A level's make-up is Löwdin's, in the free atoms' orbitals. Each spin has levels of its own, which only roughly stand for the ion's multiplets.", "dipole_and_polarisability": "ωB97M-V without its VV10 term, in PySCF, with all electrons in x2c-TZVPPall and diffuse functions. The polarisability is the electronic part alone, from the dipole in small static fields."}, "checks_against_measurements": ["On 1 measured peak cross section of a transition metal's compound, BEB on Hartree–Fock's levels is off by 0.30 Å² (2.0%), but that is too few to judge. BEB on G₀W₀'s levels is off by 9.7%.", "The rates, and the cross sections away from the peak, aren't checked.", "On 23 measured first photoelectron bands of transition metals' compounds (mostly closed shells), G₀W₀ is off by a mean of 0.25 eV (2.6%) and at most 0.7 eV, which passes the limit of 5% that was set beforehand. Their deeper levels aren't checked.", "On 16 measured polarisabilities (of hydrides, halides, three metallocenes and OsO4), ωB97M-V is off by a mean of 0.31 Å³ (3.6%), which passes the limit of 6% that was set beforehand, as do its trends. It had no case like this one, so this counts as unchecked."], "doubts": ["Some of these results are doubtful; see the notes after them."], "vertical_ionisation_energy_eV": {"ωB97M-V": 11.2, "PBE0-D3(BJ)": 11.03, "r²SCAN-D4": 10.22, "B2GP-PLYP-D3(BJ)": 10.41, "CCSD(T)": 10.71}, "Hartree–Fock_orbitals_[binding_eV,kinetic_eV,electrons]": [[16.6, 126.7, 1, "moved to the ionisation energy"], [18.1, 86.0, 6], [18.9, 82.5, 6], [19.3, 80.9, 2], [19.8, 83.3, 7], [20.2, 87.4, 2], [22.2, 111.1, 1], [43.4, 107.9, 8], [60.1, 74.8, 1], [62.1, 75.1, 2], [63.8, 75.7, 2], [65.2, 76.1, 1], [94.4, 41.6, 1], [96.8, 41.8, 1], [716.4, 1013.4, 8]], "BEB_cross_section_Å²": {"12 eV": 0.0147, "15 eV": 0.0736, "20 eV": 0.332, "30 eV": 2.22, "50 eV": 4.45, "70 eV": 5.53, "100 eV": 6.18, "200 eV": 5.99, "500 eV": 4.13, "1000 eV": 2.68}, "its_peak": {"eV": 130, "Å²": 6.31}, "BEB_rate_coefficient_for_Maxwellian_electrons_m³_per_s": {"kT = 2 eV": {"value": 1.3e-17, "with_the_methods'_highest_and_lowest_ionisation_energies": [1.3e-17, 2.2e-17]}, "kT = 3 eV": {"value": 1.8e-16, "with_the_methods'_highest_and_lowest_ionisation_energies": [1.8e-16, 2.3e-16]}, "kT = 5 eV": {"value": 2.2e-15, "with_the_methods'_highest_and_lowest_ionisation_energies": [2.2e-15, 2.5e-15]}, "kT = 10 eV": {"value": 2.1e-14, "with_the_methods'_highest_and_lowest_ionisation_energies": [2.1e-14, 2.2e-14]}}, "on_G₀W₀'s_levels": {"G₀W₀_levels_[binding_eV,kinetic_eV,electrons,make-up]": [[11.2, 144.1, 1, "58% V 3d, 36% F 2p"], [15.6, 88.7, 6, "100% F 2p"], [16.3, 83.8, 6, "98% F 2p"], [16.8, 83.3, 2, "91% F 2p"], [17.2, 86.2, 7, "81% F 2p"], [17.5, 90.6, 3, "72% F 2p, 25% V 3d"], [37.1, 109.7, 8, "92% F 2s"], [51.6, 73.6, 1, "97% V 3p", "DFT's"], [53.5, 74.1, 5, "97% V 3p", "DFT's"], [80.7, 40.9, 2, "98% V 3s", "DFT's"], [674.7, 1012.9, 8, "100% F 1s", "DFT's"]], "BEB_cross_section_Å²": {"12 eV": 0.0127, "15 eV": 0.0653, "20 eV": 1.05, "30 eV": 3.41, "50 eV": 5.97, "70 eV": 7.15, "100 eV": 7.78, "200 eV": 7.32, "500 eV": 4.95, "1000 eV": 3.18}, "its_peak": {"eV": 120, "Å²": 7.86}, "BEB_rate_coefficient_for_Maxwellian_electrons_m³_per_s": {"kT = 2 eV": 2.2e-17, "kT = 3 eV": 3.5e-16, "kT = 5 eV": 4e-15, "kT = 10 eV": 3.2e-14}, "agreement": "Its first level, at 11.22 eV, is within 1% of ωB97M-V's vertical ionisation energy. Its peak is 25% above that on Hartree–Fock's levels, and its rate at kT = 3 eV is 95% above theirs."}, "in_ωB97M-V": {"dipole_moment_D": 0.0, "mean_polarisability_Å³": 5.0}, "atoms_in_ωB97X-D3(BJ)_Å": "V 0.000 0.000 0.000; F 0.579 -1.392 -0.824; F 0.871 1.458 -0.262; F 0.136 -0.343 1.678; F -1.588 0.277 -0.594", "notes_on_the_results": {"doubts": ["ωB97M-V is 0.49 eV from CCSD(T) for the vertical ionisation energy, so the main value is unsure.", "CCSD(T) is unsure, since its triples move it by 1.44 eV for the vertical ionisation energy.", "VF4 keeps 1 imaginary mode, of up to 88i cm⁻¹, which pushing the atoms that way didn't remove."]}, "run_times": ["ωB97X-D3(BJ) relaxations of a neutral species, with its vibrations, and its single points in four functionals and with spin–orbit coupling, and its ions at that structure, its Hartree–Fock orbitals and its dipole in small fields, in PySCF (5 atoms): 774 s on 4 vCPUs (AMD EPYC).", "ωB97X-D3(BJ) single points of a neutral and its cation, with the neutral's Hartree–Fock orbitals and G0W0 levels, in PySCF (5 atoms): 62 s on 4 vCPUs (AMD EPYC)."]}